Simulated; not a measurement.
{"formula": "Cs2Ca2NpS6", "space_group": "C2/m", "property": "orbital make-up of the electronic states", "method": {"name": "r²SCAN+rVV10, with Löwdin's projections of the states", "program": "our DFT code", "known_error": "In our tests on 61 crystals, our DFT code and VASP agreed within 0.05 eV on a centre and 1 point on a share nine times in ten, but another choice of orbitals often changes a share by 10 to 60% of itself, and typically moves a centre by 0.1 eV, or by 0.3 for an early metal's d and 0.7 for a metal's p."}, "notes": ["Our DFT code projects the states on free atoms' orbitals, made orthogonal by Löwdin's method, and our own script averages over energy, so counts and shares are approximate.", "A shell's centre is the mean energy of the middle 80% of its filled states, over all its element's atoms, and its marks are the means around their 10% and 90% points. Its count includes its share of the bonds, so a formally empty shell has one too.", "Energies are from the valence-band top, and states are counted down to −12 eV, or −17 for Cs 5p, Np 6d and S 3p. A shell may have gaps between its marks, so its centre is a mean and needn't be a level. Weight in a distant band can pull a mark far out, and the centre too.", "In reality the 5f states of Np are much changed by spin–orbit coupling and by correlation, which are left out, so their figures are only a rough guide.", "The shares of the highest filled and the lowest empty state are means over any states that are degenerate with them. Those within 0.3 eV can differ, since a flatter band nearby can outweigh that state.", "The rest of the states lies in shells that aren't named, such as most elements' outer s, or in no orbital, as between the atoms. Most metals' empty p shells aren't projected on, so their neighbours' counts and shares take in part of that weight.", "The empty d shell of Ca is projected on for the shares, and not for the counts.", "The empty d shell of Cs isn't projected on, so the other atoms' shares take in part of that weight.", "The d shells of Ca and Np are wide enough to take in part of the neighbours' states, so their weight in the filled states can be too high.", "These states are calculated without spin–orbit coupling, which would split Cs 5p.", "The remaining notes are on the crystal's structure and ground state.", "A partly filled 5f shell has several states in r²SCAN, and a calculation can end in one that is up to 0.1 eV per atom above the lowest, with another gap and another ranking of the magnetic orders.", "The ground state's moments on neptunium are the spins alone, without the orbital moments that spin–orbit coupling brings. The real moments on neptunium, and their order, may be quite different, or they may vanish.", "r²SCAN puts the filled 5f levels of neptunium too high and the empty ones too low, so the real gap may be much wider than r²SCAN's.", "r²SCAN+rVV10 can choose the wrong magnetic order, or give one to a crystal that really has none."], "structure": {"cell": {"a": 6.978, "b": 11.98, "c": 8.471, "beta": 107.06}, "sites": [["Cs", "4g", 0, 0.1743, 0], ["Ca", "4h", 0, 0.3338, 0.5], ["Np", "2c", 0, 0, 0.5], ["S", "4i", 0.2387, 0, 0.3215], ["S", "8j", 0.2157, 0.1519, 0.6797]], "relaxed_in": "r²SCAN+rVV10", "starting_structure": "a calculated one from the Alexandria database"}, "values": {"filled_shells": {"Cs 5p": {"electrons_per_atom": 6.0, "centre_eV": -7.68, "lower_mark_eV": -8.2, "upper_mark_eV": -7.4}, "Np 6d": {"electrons_per_atom": 2.8, "centre_eV": null, "lower_mark_eV": null, "upper_mark_eV": -1.7}, "Np 5f": {"electrons_per_atom": 3.9, "centre_eV": -0.85, "lower_mark_eV": -1.5, "upper_mark_eV": -0.5}, "S 3p": {"electrons_per_atom": 4.8, "centre_eV": -1.29, "lower_mark_eV": -2.4, "upper_mark_eV": -0.4}}, "shares_within_0.3_eV_of_the_valence_band_top_percent": {"S 3p": 93, "Ca 3d": 4, "Np 5f": 1, "the rest": 2}, "shares_within_0.3_eV_of_the_conduction_band_bottom_percent": {"Np 5f": 68, "S 3p": 25, "Ca 3d": 2, "the rest": 4}, "shares_of_the_highest_filled_state_percent": {"S 3p": 96, "Ca 3d": 1, "the rest": 2}, "shares_of_the_lowest_empty_state_percent": {"Np 5f": 55, "S 3p": 32, "Ca 3d": 5, "the rest": 8}}, "ground_state": {"method": "r²SCAN+rVV10", "program": "our DFT code", "energy_above_hull_meV_per_atom": 90, "magnetic_order": "antiferromagnetic"}, "notes_on_the_results": {"notes": ["Part of Np 6d lies far down, among the s bands, which pull its lower mark down to −11.3 eV, and can pull its centre too, which comes out at −4.00 eV, so neither is given as a value.", "The highest energy at which Cs 5p holds most of the states is −7.33 eV, and the next band begins 4.45 eV above that."]}, "run_times": {"this_property": ["Our DFT code, r²SCAN+rVV10 single point with density of states, 2 runs (22 atoms, 36 k-points, 315-point k-mesh for the density of states, spin-polarised): 3.5 to 4.2 min each on 16 vCPUs (Intel Xeon).", "Of these, the runs added for the analysis of the shells (methods run: r²SCAN+rVV10) used 66 vCPU-minutes.", "Of these, the runs added for the analysis of the band edges (methods run: r²SCAN+rVV10) used 56 vCPU-minutes.", "A calculation may also rest on runs that weren't added for it."]}}